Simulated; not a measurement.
{"formula": "CaNiIn6", "space_group": "P4/mmm", "property": "electric field gradients and quadrupole couplings", "method": {"name": "r²SCAN", "program": "our DFT code", "known_error": "In our tests on 74 crystals, 83 quadrupole couplings of various elements lay typically 10% from the measured ones, and within 25% four times in five, though small ones can be far off."}, "notes": ["The gradients are for atoms at rest. Vzz is the tensor's principal value of largest size. A coupling is the size of eQVzz/h, for the isotope's tabulated quadrupole moment Q (Stone, IAEA, INDC(NDS)-0833, 2021). A site's number counts its element's sites in the structure's order.", "Spin–orbit coupling is left out, which can move the gradients at and beside In. In our tests it moved some heavy elements' by next to nothing, and Bi's in Bi₂Se₃ by over half.", "The gradient at Ni is less sure than the known error says. In our repeats of gradients over 0.3 × 10²¹ V/m² that passed our other checks, our DFT code's and VASP's sizes differed by over a quarter at 17 of 48 sites of Ni and 12 of 44 of Ir, against 4% of all others."], "caution": "Some of these results are doubtful; see the notes after them.", "structure": {"cell": {"a": 4.487, "c": 9.639}, "sites": [["Ca", "1a", 0, 0, 0], ["Ni", "1b", 0, 0, 0.5], ["In", "2h", 0.5, 0.5, 0.1433], ["In", "4i", 0, 0.5, 0.3435]], "relaxed_in": "r²SCAN", "starting_structure": "a guess, made by putting other elements into a known structure and scaling its cell"}, "values": {"sites": {"Ca": {"Vzz_1e21_V_per_m2": 1.58, "asymmetry": 0.0, "isotope": "43Ca", "quadrupole_coupling_size_MHz": 1.56, "highest_NQR_line_MHz": 0.333}, "Ni": {"Vzz_1e21_V_per_m2": -0.76, "asymmetry": 0.0, "isotope": "61Ni", "quadrupole_coupling_size_MHz": 2.97, "highest_NQR_line_MHz": 1.49}, "In1": {"Vzz_1e21_V_per_m2": -0.42, "asymmetry": 0.0, "Vzz_axis": "along c (towards a neighbouring In)", "isotope": "115In", "quadrupole_coupling_size_MHz": 7.85, "highest_NQR_line_MHz": 1.31}, "In2": {"Vzz_1e21_V_per_m2": 8.03, "asymmetry": 0.51, "Vzz_axis": "at right angles to c", "isotope": "115In", "quadrupole_coupling_size_MHz": 150, "highest_NQR_line_MHz": 24.5}}}, "ground_state": {"method": "r²SCAN", "program": "our DFT code", "energy_above_hull_meV_per_atom": 43, "magnetic_order": "none"}, "notes_on_the_results": {"notes": ["At In1, a coarser mesh of k-points changes the gradient by 23%.", "By Löwdin's projections, In1's p orbital along the axis of Vzz holds 0.76 electrons, and the two across it 0.80 each on average; In2's p orbital along the axis of Vzz holds 0.59 electrons, and the two across it 0.73 each on average. These counts move charge from anions to cations, so they compare only between sites with like neighbours, and to about 0.03 electron. In our tests an imbalance of under 0.2 electron followed the gradient poorly.", "At Ca and Ni, a coarser mesh of k-points may change the gradient by up to a quarter, or by 0.04 × 10²¹ V/m² where it is small."]}, "run_times": {"this_property": ["Our DFT code, r²SCAN single point with electric field gradients (8 atoms, 1,944 k-points): 21 s on 16 vCPUs (AMD EPYC).", "Our DFT code, r²SCAN single point with electric field gradients (8 atoms, 968 k-points): 29 s on 4 vCPUs (AMD EPYC).", "Our DFT code, r²SCAN single point (8 atoms, 486 k-points): 25 s on 4 vCPUs (AMD EPYC).", "Together these used 9.2 vCPU-minutes."]}}